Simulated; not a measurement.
{"formula": "Cs3Mo2Cl9", "space_group": "P6_3/mmc", "property": "effective masses", "method": {"name": "r²SCAN+U+rVV10 without spin–orbit coupling or phonons, as the bare bands' conductivity masses, averaged over each edge's carriers at 300 K", "program": "The DFT code and BoltzTraP2 26.3.1"}, "notes": ["A carrier's mass is the harmonic mean over directions.", "The distance to the next band is the least at one k-point, among the states within 0.1 eV of the edge.", "The masses are averaged over magnetic domains.", "Spin–orbit coupling splits a degenerate valence top, and can make the holes' density-of-states mass lighter.", "The moments are held in their order, which a real crystal may have lost at 300 K. Another order, even of nearly the same energy, can halve or double a heavy mass.", "Values are capped at 50 mₑ. A heavier mass is only rough, and the interpolation's noise can make it far too light.", "These masses can depend strongly on the U, and with the same U two codes differed by a quarter in one of our tests. Real carriers in such a crystal may hop as small polarons, which are left out.", "The remaining notes are on the crystal's structure and ground state.", "r²SCAN+U+rVV10 can choose the wrong magnetic order, or give one to a crystal that really has none."], "caution": "Some of these results are doubtful; see the notes after them.", "structure": {"cell": {"a": 7.224, "c": 18.09}, "sites": [["Cs", "2b", 0, 0, 0.25], ["Cs", "4f", "1/3", "2/3", 0.0744], ["Mo", "4f", "1/3", "2/3", 0.662], ["Cl", "6h", 0.5073, 0.0146, 0.25], ["Cl", "12k", 0.1724, 0.3448, 0.5891]], "relaxed_in": "r²SCAN+U+rVV10 (U = 2.7 eV on Mo)", "starting_structure": "a measured one from the Crystallography Open Database"}, "values": {"electron_mass_mₑ": 4.6, "electron_masses_by_direction_mₑ": {"in the ab plane": 3.2, "along c": 42}, "electron_density_of_states_mass_mₑ": 5.5, "effective_density_of_conduction_states_at_300_K_per_cm3": 3.3e+20, "distance_to_the_next_conduction_band_of_its_spin_eV": 0.0, "hole_mass_mₑ": 6.5, "hole_masses_by_direction_mₑ": {"in the ab plane": 4.4, "along c": "over 50"}, "hole_density_of_states_mass_mₑ": 8.2, "effective_density_of_valence_states_at_300_K_per_cm3": 5.9e+20, "distance_to_the_next_valence_band_of_its_spin_eV": 0.0}, "ground_state": {"method": "r²SCAN+U+rVV10", "program": "dft", "energy_above_hull_meV_per_atom": 0, "magnetic_order": "antiferromagnetic"}, "notes_on_the_results": {"notes": ["Two bands of one spin meet at the conduction bottom.", "Holes: 4.37 mₑ in the ab plane and 610 along c, with a harmonic mean of 6.53. Their density-of-states mass, with all bands and valleys, is 8.17 mₑ. Two bands of one spin meet at the edge.", "HSE06 puts a band edge in another valley, so the masses may differ from these.", "The magnetic cell is twice as large as the crystal's primitive cell. That folds the bands, so the next band can be the same one, brought from another wavevector.", "The remaining notes are on the crystal's structure and ground state.", "The gap in r²SCAN+U+rVV10 may be too narrow, but a U on Mo or W can also open a gap in a crystal that is really a metal.", "A U works against bonds between atoms of Mo or W, and favours moments in their place: in our tests with r²SCAN, it removed the pairs of MoO₂'s measured structure, and took the real La₂Mo₂O₇ from 9 to 67 meV per atom above the hull. Here such atoms have moments and lie near enough to bond, so those moments, the structure and any gap may be false, and the crystal may seem more stable than it is."], "on_the_method": {"known_error": "We have no test on magnets or on bands as narrow as its electrons' and holes', whose masses depend strongly on the functional and the U, and whose real carriers often hop as small polarons."}}, "run_times": {"this_property": ["r²SCAN+U+rVV10 single point with band energies, 7 runs (56 atoms, 30 k-points, spin-polarised): from 38 s (bands at 1 k-point) to 7.5 min (bands at 160 k-points) on 16 vCPUs (AMD EPYC), summing to 32 min.", "BoltzTraP2, band interpolation and Boltzmann transport (56 atoms, 46 bands, 61 irreducible k-points): 4 s on 4 vCPUs (AMD EPYC).", "Together these used 8.5 vCPU-hours."]}}